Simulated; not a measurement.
{"formula": "Ba2Ag3ZnSb4", "space_group": "P-4m2", "property": "Bader charges", "method": {"name": "r²SCAN+rVV10, with Bader's analysis of the density", "program": "our DFT code", "known_error": "In our tests on over 100 crystals, our DFT code's and VASP's mean charges of an element differed by 0.01 e in the median, and by about 0.3 e at most, in perchlorates, where our DFT code's match a calculation with all the electrons."}, "notes": ["Sites are numbered by element in the order of the structure's list, and are given only where an element's atoms differ by 0.05 e or more.", "A Bader charge is not an oxidation state: in a salt it's usually smaller, and in an alloy it also counts how the atoms share the space.", "Our own script averages the atoms' charges, and gives any maximum of the density on a bond between two like atoms of a non-metal or metalloid to those atoms.", "Electrons between the atoms, as in an electride, count as an atom's unless the density has a maximum there.", "The values leave out spin–orbit coupling."], "values": {"mean_charges_e": {"Ba": 1.32, "Ag": -0.26, "Zn": 0.26, "Sb": -0.54}, "charges_of_unlike_sites_e": {"Ag1": -0.19, "Ag2": -0.29, "Sb1": -0.33, "Sb2": -0.33, "Sb3": -0.75}, "mean_basin_volumes_Å3": {"Ba": 27.8, "Ag": 22.4, "Zn": 18.2, "Sb": 31.4}}, "structure": {"cell": {"a": 4.832, "c": 11.423}, "sites": [["Ba", "2g", 0, 0.5, 0.2464], ["Ag", "1a", 0, 0, 0], ["Ag", "2g", 0, 0.5, 0.6327], ["Zn", "1b", 0.5, 0.5, 0], ["Sb", "1c", 0.5, 0.5, 0.5], ["Sb", "1d", 0, 0, 0.5], ["Sb", "2g", 0, 0.5, 0.8713]], "relaxed_in": "r²SCAN+rVV10", "starting_structure": "a calculated one from the Alexandria database"}, "ground_state": {"method": "r²SCAN+rVV10", "program": "our DFT code", "energy_above_hull_meV_per_atom": 19, "magnetic_order": "none"}, "run_times": {"this_property": ["Our DFT code, r²SCAN+rVV10 single point with Bader charges (10 atoms, 300 k-points): 54 s on 4 vCPUs (AMD EPYC)."]}}